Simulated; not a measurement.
{"material": "AlN with Be on 12.5% of the cation sites and Ge on 12.5% of the cation sites, stress-free", "wanted": "its permittivity, stiffness and piezoelectric constants", "series": ["AlN with 6 Be on cation sites and 6 X on cation sites, in a cell of 48 formula units, stress-free: the element X changes", "AlN with n Be on cation sites and n Ge on cation sites, in a cell of 48 formula units, stress-free: the number n changes", "AlN with 6 X on cation sites and 6 Ge on cation sites, in a cell of 48 formula units, stress-free: the element X changes"], "method": "Plane-wave PAW DFT in our DFT code, at 0 K, in a neutral periodic cell of 48 formula units, Al36Be6Ge6N48, with a smooth cutoff centred at 570 eV (510 in HSE06). Structures were searched with the learned potential PET-MAD, and relaxed on the forces of r²SCAN+rVV10. The cations are in one fixed quasi-random arrangement. The cell's a and c are relaxed, and it keeps its hexagonal shape. Values in r²SCAN, PBEsol, LDA and HSE06 are each relaxed again in that functional, on its own lattice. Gaps are between the last filled and the first empty level on four k-points that include Γ, after a search for lower electronic states. Optical permittivities and Born charges are by perturbation theory, on k-points that our DFT code refines. The ions' harmonic response, the stiffness and the Berry phases are by finite differences on the k-point (¼, ¼, ¼), and in HSE06 on those four points.", "definitions": "Permittivities are relative and at fixed strain, stiffnesses are at fixed field, and piezoelectric constants are the proper ones. All are those of one domain, with no part from moving walls, hopping defects or a change of phase. Axis 3 is c, from a cation to the anion that it bonds along c, and the tensors are averaged about it. d33f = e33/C33 and e31f = e31 − e33·C13/C33 are a clamped film's, kt² = e33²/(e33² + ε₀·ε33·C33), and the sound speed is the longitudinal one at open circuit. The effective polar frequency is that at which one vibration with all the Born charges' strength would give the ions' part of the permittivity. The shifts are means along axis 3, for a field or a strain along it, and linearity is tested only there. Coordinations are Hoppe's effective ones.", "known_errors": ["Mean errors of r²SCAN+rVV10 against measurements at room temperature, with marks that were set beforehand: undoped wurtzites' stiffness, 5% on 15 values (mark 10%); undoped wurtzites' piezoelectric constants, 17% on 6 values (mark 20%); undoped wurtzites' static permittivity, 8% on 5 values (mark 15%); AlScN's stiffness, 5% on 14 values (mark 10%) and 8% on 6 changes with doping (mark 50%); AlScN's piezoelectric constants e, 10% on 11 values (mark 20%) and 22% on 2 changes with doping (mark 50%); AlScN's piezoelectric constants d, 13% on 7 values (mark 30%); d33 in wurtzite alloys other than AlScN, 57% on 4 values (mark 30%), which misses; their gain in d33, 37% on 6 changes with doping (mark 50%); AlN alloys' coupling, 36% on 7 values (mark 30%) and 65% on 2 changes with doping (mark 50%), which misses; AlN alloys' sound speed, 6% on 5 values (mark 7%) and 20% on 3 changes with doping (mark 50%); AlN alloys' static permittivity, 19% on 8 values (mark 20%); wurtzites' optical permittivity, 12% on 11 values (mark 10%) and 37% on 5 changes with doping (mark 50%), which misses.", "For AlN and its alloys alone, the sizes were off by these amounts: static permittivity −35 to +15% (9 values); constants e −13 to +24% (14 values); constants d −22 to +28% (9 values); coupling −4 to +94% (7 values); stiffness −16 to +14% (19 values); optical permittivity −6 to −3% (3 values).", "Most alloys' measured values are films' or resonators', and laboratories differ by up to about half, so that error may not all be the method's. Strained films, GaN's piezoelectric constants and hosts other than AlN, GaN and ZnO weren't checked against measurements.", "Against denser k-meshes, in three alloys, the semilocal permittivities, stiffnesses and e33 moved by 0.2% at most, and the shears' e by under 2%.", "In 8 polar cells VASP, along our DFT code's patterns of shifts, differed on average by 12.6% in the ions' part of ε33, 1.2% in e33 and 0.3% in C33.", "In 12 nitride alloys, the standard deviation between two or three quasi-random arrangements was 0 to 8% in e33, 1 to 12% in d33f and 0 to 5% in ε33."], "phases": {"wurtzite": {"static_permittivity_33": {"r²SCAN+rVV10": 9.94, "r²SCAN": 9.98, "PBEsol": 10.6, "LDA": 10.29, "HSE06": 9.89}, "static_permittivity_11": {"r²SCAN+rVV10": 8.53, "r²SCAN": 8.57, "PBEsol": 9.05, "LDA": 8.81, "HSE06": 8.48}, "optical_permittivity_33": {"r²SCAN+rVV10": 4.63, "r²SCAN": 4.62, "PBEsol": 5.06, "LDA": 4.95, "HSE06": 4.52}, "optical_permittivity_11": {"r²SCAN+rVV10": 4.42, "r²SCAN": 4.4, "PBEsol": 4.8, "LDA": 4.7, "HSE06": 4.32}, "e33_C_per_m2": {"r²SCAN+rVV10": 1.27, "r²SCAN": 1.21, "PBEsol": 1.37, "LDA": 1.45, "HSE06": 1.29}, "e31_C_per_m2": {"r²SCAN+rVV10": -0.5, "r²SCAN": -0.47, "PBEsol": -0.55, "LDA": -0.58, "HSE06": -0.5}, "e15_C_per_m2": {"r²SCAN+rVV10": -0.27, "r²SCAN": -0.25, "PBEsol": -0.31, "LDA": -0.33, "HSE06": -0.27}, "d33_pm_per_V": {"r²SCAN+rVV10": 4.3, "r²SCAN": 4.1, "PBEsol": 5.1, "LDA": 5.2, "HSE06": 4.5}, "d31_pm_per_V": {"r²SCAN+rVV10": -1.8, "r²SCAN": -1.7, "PBEsol": -2.1, "LDA": -2.2, "HSE06": -1.8}, "d15_pm_per_V": {"r²SCAN+rVV10": -2.3, "r²SCAN": -2.1, "PBEsol": -2.8, "LDA": -2.9, "HSE06": -2.3}, "d33f_pm_per_V": {"r²SCAN+rVV10": 3.34, "r²SCAN": 3.2, "PBEsol": 3.9, "LDA": 3.92, "HSE06": 3.44}, "e31f_C_per_m2": {"r²SCAN+rVV10": -0.84, "r²SCAN": -0.79, "PBEsol": -0.94, "LDA": -1.0, "HSE06": -0.86}, "thickness_coupling_kt2_percent": {"r²SCAN+rVV10": 4.6, "r²SCAN": 4.2, "PBEsol": 5.4, "LDA": 5.9, "HSE06": 4.8}, "C33_GPa": {"r²SCAN+rVV10": 379, "r²SCAN": 377, "PBEsol": 352, "LDA": 370, "HSE06": 375}, "C11_GPa": {"r²SCAN+rVV10": 399, "r²SCAN": 397, "PBEsol": 371, "LDA": 390, "HSE06": 399}, "C12_GPa": {"r²SCAN+rVV10": 133, "r²SCAN": 130, "PBEsol": 129, "LDA": 136, "HSE06": 133}, "C13_GPa": {"r²SCAN+rVV10": 102, "r²SCAN": 100, "PBEsol": 101, "LDA": 107, "HSE06": 104}, "C44_GPa": {"r²SCAN+rVV10": 119, "r²SCAN": 119, "PBEsol": 108, "LDA": 113, "HSE06": 119}, "sound_speed_along_c_km_per_s": {"r²SCAN+rVV10": 10.44, "r²SCAN": 10.41, "PBEsol": 10.14, "LDA": 10.29, "HSE06": 10.4}, "gap_eV": {"r²SCAN+rVV10": 3.41, "r²SCAN": 3.41, "PBEsol": 2.8, "LDA": 2.99, "HSE06": 4.32}, "lattice_constants_A": {"r²SCAN+rVV10": [3.076, 4.943], "r²SCAN": [3.08, 4.951], "PBEsol": [3.084, 4.952], "LDA": [3.059, 4.912], "HSE06": [3.077, 4.937]}, "what_explains_them_in_r²SCAN+rVV10": {"c_over_a": 1.607, "mean_u": 0.3808, "least_and_most_buckling_of_a_column_A": [0.56, 0.71], "volume_per_cation_site_A3": 20.26, "density_g_per_cm3": 3.644, "by_element": {"Al": {"coordination": 3.9, "bond_A": 1.882, "bader_charge_e": 2.5, "born_charge_11_33_e": [2.55, 2.71], "shift_against_N_pm_per_MV_per_cm": 0.22, "shift_against_N_pm_per_percent_of_strain": 0.92}, "Ge": {"coordination": 4.0, "bond_A": 1.865, "bader_charge_e": 2.08, "born_charge_11_33_e": [3.02, 3.25], "shift_against_N_pm_per_MV_per_cm": 0.23, "shift_against_N_pm_per_percent_of_strain": 0.94}, "Be": {"coordination": 3.9, "bond_A": 1.811, "bader_charge_e": 1.73, "born_charge_11_33_e": [1.79, 1.85], "shift_against_N_pm_per_MV_per_cm": 0.26, "shift_against_N_pm_per_percent_of_strain": -0.19}, "N": {"coordination": 4.0, "bond_A": 1.872, "bader_charge_e": -2.35, "born_charge_11_33_e": [-2.52, -2.67]}}, "largest_shear_stress_that_the_held_shape_leaves_GPa": 0.2, "effective_polar_frequency_11_33_per_cm": [641, 597], "ions'_part_of_the_permittivity_33": {"linear": 5.31, "between fields of ±1 MV/cm": 5.31}, "with_the_ions_clamped": {"e33_C_per_m2": -0.49, "C33_GPa": 485}, "ions'_part_of_e33_C_per_m2": {"linear": 1.76, "between strains of ±0.5%": 1.75}}}}, "changes": {"from": "AlN, stress-free", "the wurtzite phase's static permittivity along c": {"r²SCAN+rVV10": 0.79, "r²SCAN": 0.81, "PBEsol": 0.81, "LDA": 0.76, "HSE06": 0.74, "methods_agree_on_the_sign": "yes"}, "the wurtzite phase's e33, in C/m²": {"r²SCAN+rVV10": -0.24, "r²SCAN": -0.25, "PBEsol": -0.22, "LDA": -0.19, "HSE06": -0.24, "methods_agree_on_the_sign": "yes"}, "the wurtzite phase's d33 with its plane clamped, in pm/V": {"r²SCAN+rVV10": -0.58, "r²SCAN": -0.61, "PBEsol": -0.58, "LDA": -0.51, "HSE06": -0.58, "methods_agree_on_the_sign": "yes"}, "the wurtzite phase's thickness coupling kt², in %": {"r²SCAN+rVV10": -2.2, "r²SCAN": -2.2, "PBEsol": -2.2, "LDA": -2.0, "HSE06": -2.3, "methods_agree_on_the_sign": "yes"}, "the wurtzite phase's C33, in GPa": {"r²SCAN+rVV10": -5, "r²SCAN": -7, "PBEsol": -2, "LDA": -1, "HSE06": -6, "methods_agree_on_the_sign": "too close to tell"}}, "r²SCAN+rVV10_structure_of_the_wurtzite_phase": {"cell_A": [[9.229, 0.0, 0.0], [0.0, 10.656, 0.0], [0.0, 0.0, 9.887]], "fractional_positions": {"Al": "0.9985 0.9989 0.9977; 0.1712 0.2441 0.9945; 0.0037 0.1645 0.2503; 0.1685 0.4120 0.2499; 0.0037 0.9987 0.5008; 0.1733 0.2407 0.5067; 0.0047 0.1655 0.7489; 0.1731 0.4130 0.7504; 0.0014 0.4980 0.9959; 0.9994 0.6679 0.2540; 0.1723 0.9238 0.2529; 0.0025 0.5011 0.5058; 0.1675 0.7569 0.5079; 0.0043 0.6686 0.7476; 0.1773 0.9224 0.7451; 0.3325 0.1605 0.2497; 0.4969 0.4122 0.2491; 0.4937 0.2426 0.5108; 0.3349 0.4999 0.9885; 0.4998 0.7599 0.9868; 0.4974 0.9251 0.2479; 0.4961 0.7603 0.5096; 0.4928 0.9254 0.7539; 0.8323 0.2460 0.9949; 0.6634 0.1625 0.2480; 0.6606 0.0000 0.4993; 0.8324 0.2447 0.5038; 0.6586 0.1671 0.7495; 0.8304 0.4151 0.7503; 0.6645 0.4982 0.9891; 0.8284 0.7556 0.9946; 0.8302 0.9219 0.2484; 0.6625 0.4977 0.5098; 0.8345 0.7539 0.5047; 0.6587 0.6653 0.7496; 0.8294 0.9200 0.7535", "Ge": "0.1721 0.7553 0.9896; 0.4956 0.2420 0.9893; 0.3339 0.6652 0.2498; 0.3356 0.4980 0.5126; 0.8348 0.4143 0.2522; 0.6667 0.6682 0.2537", "Be": "0.3437 0.0018 0.9999; 0.3352 0.0039 0.5069; 0.3364 0.1638 0.7475; 0.4991 0.4102 0.7493; 0.3354 0.6699 0.7480; 0.6597 0.9977 0.0010", "N": "0.0005 0.9984 0.1900; 0.1674 0.2499 0.1882; 0.0006 0.1677 0.4399; 0.1701 0.4170 0.4418; 0.0000 0.9982 0.6911; 0.1714 0.2483 0.6937; 0.0001 0.1658 0.9407; 0.1676 0.4158 0.9420; 0.9991 0.4997 0.1920; 0.1690 0.7487 0.1878; 0.0013 0.6671 0.4421; 0.1714 0.9177 0.4408; 0.0009 0.4990 0.6937; 0.1739 0.7484 0.6947; 0.0015 0.6685 0.9434; 0.1713 0.9192 0.9403; 0.3330 0.9993 0.1806; 0.4991 0.2502 0.1849; 0.3345 0.1621 0.4373; 0.4973 0.4167 0.4389; 0.3349 0.0098 0.6829; 0.4944 0.2553 0.6969; 0.3337 0.1588 0.9362; 0.4993 0.4126 0.9374; 0.3334 0.5017 0.1873; 0.4999 0.7473 0.1883; 0.3335 0.6645 0.4389; 0.4946 0.9183 0.4374; 0.3392 0.5046 0.6964; 0.4930 0.7506 0.6957; 0.3337 0.6678 0.9368; 0.5006 0.9251 0.9448; 0.6661 0.0000 0.1854; 0.8330 0.2518 0.1900; 0.6647 0.1692 0.4382; 0.8330 0.4173 0.4405; 0.6654 0.0011 0.6879; 0.8332 0.2489 0.6923; 0.6656 0.1623 0.9424; 0.8339 0.4160 0.9425; 0.6673 0.5001 0.1903; 0.8309 0.7483 0.1906; 0.6641 0.6661 0.4417; 0.8324 0.9171 0.4391; 0.6619 0.4969 0.6951; 0.8314 0.7487 0.6934; 0.6648 0.6658 0.9420; 0.8276 0.9202 0.9437"}}, "run_times": ["one phase's search with PET-MAD, and its r²SCAN+rVV10 relaxations in our DFT code, 2 runs (96 atoms): 228 to 235 s each on 8 vCPUs (Intel Xeon).", "r²SCAN+rVV10 relaxations and responses to fields and strains, for 1 phase, in our DFT code (96 atoms): 599 s on 16 vCPUs (Intel Xeon).", "the phases relaxed again in r²SCAN, in our DFT code, with steps from PET-MAD (96 atoms): 48 s on 8 vCPUs (Intel Xeon).", "r²SCAN relaxations and responses to fields and strains, for 1 phase, in our DFT code (96 atoms): 725 s on 16 vCPUs (Intel Xeon).", "the phases relaxed again in PBEsol, in our DFT code, with steps from PET-MAD (96 atoms): 35 s on 8 vCPUs (Intel Xeon).", "PBEsol relaxations and responses to fields and strains, for 1 phase, in our DFT code (96 atoms): 1,018 s on 16 vCPUs (Intel Xeon).", "the phases relaxed again in LDA, in our DFT code, with steps from PET-MAD (96 atoms): 57 s on 8 vCPUs (Intel Xeon).", "LDA relaxations and responses to fields and strains, for 1 phase, in our DFT code (96 atoms): 268 s on 16 vCPUs (Intel Xeon).", "HSE06 relaxations and responses to fields and strains, for 1 phase, in our DFT code (96 atoms): 3,569 s on 16 vCPUs (AMD EPYC)."]}